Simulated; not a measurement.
{"formula": "Sc4Ta2In3N3", "space_group": "C2/c", "property": "electric field gradients and quadrupole couplings", "method": {"name": "r²SCAN", "program": "dft", "known_error": "In our tests on 74 crystals, 83 quadrupole couplings of various elements lay typically 10% from the measured ones, and within 25% four times in five, though small ones can be far off."}, "notes": ["The gradients are for atoms at rest. Vzz is the tensor's principal value of largest size. A coupling is the size of eQVzz/h, for the isotope's tabulated quadrupole moment Q (Stone, IAEA, INDC(NDS)-0833, 2021). A site's number counts its element's sites in the structure's order.", "Spin–orbit coupling is left out, which can move the gradients at and beside Ta and In. In our tests it moved some heavy elements' by next to nothing, and Bi's in Bi₂Se₃ by over half."], "caution": "Some of these results are doubtful; see the notes after them.", "values": {"sites": {"Sc1": {"Vzz_1e21_V_per_m2": 1.55, "asymmetry": 0.2, "isotope": "45Sc", "quadrupole_coupling_size_MHz": 8.27, "highest_NQR_line_MHz": 1.77}, "Sc2": {"Vzz_1e21_V_per_m2": 1.51, "asymmetry": 0.14, "isotope": "45Sc", "quadrupole_coupling_size_MHz": 8.04, "highest_NQR_line_MHz": 1.72}, "Ta": {"Vzz_1e21_V_per_m2": 13.0, "asymmetry": 0.32, "isotope": "181Ta", "quadrupole_coupling_size_MHz": 993, "highest_NQR_line_MHz": 211}, "In1": {"Vzz_1e21_V_per_m2": -24.9, "asymmetry": 0.22, "Vzz_axis": "at 39° to its shortest bond (to Sc)", "isotope": "115In", "quadrupole_coupling_size_MHz": 466, "highest_NQR_line_MHz": 77.3}, "In2": {"Vzz_1e21_V_per_m2": -24.6, "asymmetry": 0.21, "Vzz_axis": "at 90° to its shortest bond (to In)", "isotope": "115In", "quadrupole_coupling_size_MHz": 459, "highest_NQR_line_MHz": 76.3}, "N1": {"Vzz_1e21_V_per_m2": -0.32, "asymmetry": 0.96, "isotope": "14N", "quadrupole_coupling_size_MHz": 0.156, "highest_NQR_line_MHz": 0.154}, "N2": {"Vzz_1e21_V_per_m2": 0.29, "asymmetry": 0.68, "isotope": "14N", "quadrupole_coupling_size_MHz": 0.145, "highest_NQR_line_MHz": 0.133}}}, "structure": {"cell": {"a": 9.705, "b": 5.63, "c": 14.668, "beta": 102.72}, "sites": [["Sc", "8f", 0.1117, 0.0777, 0.0844], ["Sc", "8f", 0.2192, 0.0864, 0.4156], ["Ta", "8f", 0.0597, 0.416, 0.9262], ["In", "4e", 0, 0.895, 0.25], ["In", "8f", 0.1565, 0.426, 0.2491], ["N", "4c", 0.25, 0.25, 0], ["N", "8f", 0.0828, 0.2507, 0.4999]], "relaxed_in": "r²SCAN", "starting_structure": "a calculated one from the Open Quantum Materials Database"}, "ground_state": {"method": "r²SCAN", "program": "dft", "energy_above_hull_meV_per_atom": 72, "magnetic_order": "none"}, "notes_on_the_results": {"notes": ["By Löwdin's projections, In1's p orbital along the axis of Vzz holds 1.09 electrons, and the two across it 0.66 each on average; In2's p orbital along the axis of Vzz holds 1.10 electrons, and the two across it 0.66 each on average. These counts move charge from anions to cations, so they compare only between sites with like neighbours, and to about 0.03 electron. In our tests such counts followed large changes of a gradient, but not always those of about 10%.", "At Sc1, Sc2, Ta, N1 and N2, a coarser mesh of k-points may change the gradient by up to a quarter, or by 0.04 × 10²¹ V/m² where it is small.", "Where the asymmetry is near 1, Vzz's sign and axis say little."]}, "run_times": {"this_property": ["r²SCAN single point with electric field gradients, 2 runs (24 atoms): 15 s (243 k-points) and 76 s (576 k-points) on 16 vCPUs.", "r²SCAN single point (24 atoms, 243 k-points): 26 s on 16 vCPUs (AMD EPYC).", "Together these used 31 vCPU-minutes."]}}